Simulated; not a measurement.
{"formula": "Nd3TiSb5", "space_group": "P6_3/mcm", "property": "Bader charges", "method": {"name": "r²SCAN+rVV10, with Bader's analysis of the density", "program": "our DFT code", "known_error": "In our tests on ten compounds of lanthanides with 4f in the core, our DFT code's charge on the lanthanide was 0.03 to 0.08 e higher than VASP's, and no other element's differed by more."}, "notes": ["Sites are numbered by element in the order of the structure's list, and are given only where an element's atoms differ by 0.05 e or more.", "A Bader charge is not an oxidation state: in a salt it's usually smaller, and in an alloy it also counts how the atoms share the space.", "Our own script averages the atoms' charges, and gives any maximum of the density on a bond between two like atoms of a non-metal or metalloid to those atoms.", "Electrons between the atoms, as in an electride, count as an atom's unless the density has a maximum there.", "The values leave out spin–orbit coupling.", "The remaining notes are on the crystal's structure and ground state.", "Nd is calculated as trivalent, with its 4f electrons held in the core, so their moment and levels are left out. Its PAW file is pslibrary's, regenerated with an added f projector that was set by agreement with VASP.", "The ground state's values with spin–orbit coupling are our DFT code's without it, plus the changes that VASP finds in r²SCAN, since our DFT code can't add it with our PAW files that hold 4f electrons in the core."], "values": {"mean_charges_e": {"Nd": 1.49, "Ti": 1.23, "Sb": -1.14}, "charges_of_unlike_sites_e": {"Sb1": -0.98, "Sb2": -1.25}, "mean_basin_volumes_Å3": {"Nd": 20.8, "Ti": 12.1, "Sb": 32.8}}, "structure": {"cell": {"a": 9.427, "c": 6.205}, "sites": [["Nd", "6g", 0.3819, 0, 0.25], ["Ti", "2b", 0, 0, 0], ["Sb", "4d", "1/3", "2/3", 0], ["Sb", "6g", 0.7472, 0, 0.25]], "relaxed_in": "r²SCAN+rVV10", "starting_structure": "a measured one from the Crystallography Open Database"}, "ground_state": {"method": "r²SCAN+rVV10", "program": "our DFT code", "energy_above_hull_meV_per_atom": 30, "magnetic_order_without_4f_moments": "none"}, "run_times": {"this_property": ["Our DFT code, r²SCAN+rVV10 single point with Bader charges (18 atoms, 216 k-points): 25 s on 16 vCPUs (AMD EPYC)."]}}